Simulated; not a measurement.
{"formula": "Zr3TiO8", "space_group": "I-42m", "property": "point defect", "of": {"defect": "Al on Ti's site"}, "method": {"name": "HSE06 supercell at one k-point, with the atoms held where r²SCAN left them after a search in PBEsol, and corrected for its size", "program": "VASP 6.6.1, with our DFT code for the band gap and the permittivities, and pydefect 0.10.1 for the correction", "known_error": "Only two deep acceptors' levels were checked, which were 0.06 and 0.13 eV deeper than measured."}, "notes": ["Charges from +1 to −1 were calculated, in a supercell of 60 atoms whose images lie 9.5 Å apart. There, at one mean-value k-point, away from Γ, VASP relaxed eight defect structures with PBEsol, and then, with r²SCAN, the best at each charge that the defect held. A relaxation stops, often at its first step in the second functional, once it is predicted to gain under 4 meV more in the first or 8 meV in the second, and that gain is counted. One that runs out of steps may have up to 50 meV left. The size correction (after Kumagai and Oba) uses a static permittivity of 18 to 49 by axis.", "This Al has no valence electron left to give once the defect's charge is −1, so at +1 the further holes are on the host's atoms, some of which may have formed a new bond. Only the nearest neighbours are listed, so longer bonds may be left out.", "In such a compound of Ti, HSE06's gap may be too wide as well as too narrow, and the levels' depths err with it.", "The remaining notes are on the crystal's structure and ground state.", "In a wide-gap oxide of Ti, V, Nb, Ta, Mo or W, the gap in r²SCAN is typically 0 to 15% below the measured edge of absorption, by our tests."], "caution": "Some of these results are doubtful; see the notes after them.", "values": {"host_band_gap_eV": 5.13, "stable_charges": [1, -1], "transition_levels": [{"charges": "+1/-1", "above_valence_band_eV": 1.09, "below_conduction_band_eV": 4.04}]}, "structure": {"cell": {"a": 5.041, "c": 10.462}, "sites": [["Zr", "2a", 0, 0, 0], ["Zr", "4d", 0, 0.5, 0.25], ["Ti", "2b", 0, 0, 0.5], ["O", "8i", 0.2073, 0.2073, 0.1572], ["O", "8i", 0.2222, 0.2222, 0.4085]], "relaxed_in": "r²SCAN", "starting_structure": "a calculated one from the Materials Project"}, "ground_state": {"method": "r²SCAN", "program": "our DFT code", "energy_above_hull_meV_per_atom": 22, "magnetic_order": "none"}, "notes_on_the_results": {"notes": ["VASP then ran HSE06 on three of the defect's structures and on the perfect cell, with the atoms held. Those are the states that were stable in r²SCAN or might become so, and the hybrid hasn't tested any other charge. The valence-band top is the perfect cell's highest level, moved by r²SCAN's step from its k-point to the true top, and the gap of 5.1 eV is HSE06's by our DFT code.", "As the Fermi level rises through the gap, the defect's charge goes from +1 to −1. (+1/−1) lies 1.09 eV above the valence-band top and 4.04 eV below the conduction-band bottom. It takes more than one electron at once (negative U), and there the charge 0 lies 0.48 eV higher.", "Counting from the valence-band top, the study from r²SCAN's energies, in the same gap, has (+1/−1) at 0.95 eV.", "At a charge of −1, it has 4 O at 1.81 Å, where Ti had 4 O at 1.85 Å. At a charge of +1, it has 5 O at 1.78 to 2.03 Å, where Ti had 4 O at 1.85 Å, and lies 0.5 Å off the site, and one O atom has moved 1.1 Å off its site.", "At a charge of +1, HSE06 leaves a force of 0.9 eV/Å, net of any in the perfect cell, on an atom, so that state might gain up to some tenths of an eV by relaxing."]}, "run_times": {"this_property": ["Our DFT code, r²SCAN single point (12 atoms, 75 k-points): 4 s on 4 vCPUs (AMD EPYC 9R45).", "Our DFT code, HSE06 single point with band energies (12 atoms, 75 k-points, bands at 6 k-points): 58 s on 16 vCPUs (AMD EPYC).", "Our DFT code, r²SCAN single point with band energies (12 atoms, 147 k-points, bands at 4 k-points): 7 s on 4 vCPUs (AMD EPYC).", "Our DFT code, r²SCAN DFPT Γ-point phonons, permittivity and Born charges with their ground state (12 atoms, 75 k-points, further k-points of its own for the field's response): 16 s on 16 vCPUs (Intel Xeon).", "pydefect, finite-size charge corrections, 16 runs: 1 to 5 s each on 4 vCPUs (AMD EPYC), summing to 43 s.", "Its runs, timed or not, include those on the perfect crystal, and the semilocal search for the defect's structures."]}}